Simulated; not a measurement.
{"material": "amorphous SiO₂/largely crystalline HfO₂ with an oxide layer of 50% Hg and 50% Ta", "family": "dipole layers between amorphous silica and largely crystalline hafnia", "design": {"dopant": "Hg", "codopant": "Ta", "share": 50}, "added_cations_1e14_per_cm2": {"Hg": 3.63, "Ta": 3.63}, "method": "Learned potentials made this structure. NEP89 quenched the two films, and PET-MAD relaxed them, and then, with every mass set to 25 u, melted the middle of the stack at 5000 K, held it at 3200 K for 4.5 ps, cooled it to 1400 K in 9 ps and then to 100 K, and relaxed it. r²SCAN at 500 eV (PAW, Γ point, dipole correction) then relaxed it for up to 12 steps, towards 0.12 eV/Å. Atoms tagged 0 stayed where the potentials put them, and those tagged 2 moved as one body. The undoped stacks' and crystalline oxides' values were calculated beforehand in the DFT code, with the same PAW files. A threshold shift is the vacuum step of a blank, which is the same stack with a layer of HfO₂, less this stack's.", "check_against_measurements": "This method missed its check: for six elements, differences between mean shifts were 0.32 V off, where 0.25 was allowed and predicting no change gives 0.44. That supports a large change's direction, and not its size. The other quantities are unchecked. No measured shift was compared for Hg.", "limits": "There is no silicon channel, gate metal or fixed charge, and the layer was put at the interface by hand. The potentials have no explicit long-range electrostatics. PET-MAD's energies favour large dipoles more than r²SCAN's do, so it probably exaggerates differences between layers. The slab's free faces can set its gap. The melt's height is fixed by an assumed volume for each oxide, which the added thickness mostly repeats.", "note": "This is one small glass. Its step scatters from glass to glass by 0.6 to 1.2 V, depending on the layer, so only the mean of many is a prediction. A state's shares are as the DFT code divides it among the atoms, and another division would give other shares.", "zero_of_the_shifts": "The blank only adds HfO₂ to HfO₂, which should shift nothing, yet its vacuum step lies 0.26 ± 0.05 V from that of the stack with no layer, for an unknown cause. So the zero of these shifts is unsure by about that much, and those from the blank were mostly more negative than the measured ones.", "r2SCAN": {"vacuum_step_hafnia_less_silica_eV": -0.636, "slab_gap_eV": 1.842, "highest_filled_state_shares": {"O": 0.92, "Si": 0.0, "Hf": 0.03, "Ta": 0.01, "Hg": 0.05}, "lowest_empty_state_shares": {"O": 0.48, "Si": 0.0, "Hf": 0.03, "Ta": 0.04, "Hg": 0.45}, "threshold_shift_V": -0.138, "largest_force_left_eV_per_angstrom": 1.921, "dopants": {"Hg": {"effective_coordination_number": 2.46, "oxygen_bond_angstrom": 2.101, "share_of_its_oxygens_on_Si": 0.2, "share_of_its_oxygens_on_Hf": 0.5}, "Ta": {"effective_coordination_number": 4.82, "oxygen_bond_angstrom": 1.935, "share_of_its_oxygens_on_Si": 0.44, "share_of_its_oxygens_on_Hf": 0.22}}, "Si_O_Si_bridges": 43, "oxygens_on_one_Si": 10, "O_O_bonds": 0}, "structure_from_the_learned_potentials": {"cell_angstrom": [10.5, 10.5, 30.0], "elements": "O O O O O O Si O O O O Si O Si O O O O O O Si Si O O O Si O O Si Si O O Si O O O Si Si O O O Si O Si O Si O O O O O Si Si Si O O Si Si O Si O Si O Si O O O Si O O O Si O O O Hf O O O Hf Hf Hf O O O Hf Hf O O O O O O O O O O O Hf O O Hf O Hf O Hf O O Hf Hf O O Hf O O Hf Hf Hf O O O O O Hf Hf Hf O O O O O O Hf O O O Hf Hf O O Hf Hf O O O O O O Ta O O O Hg O O Ta Hg O O O O Ta Hg O Hg Ta", "tags": "1000110101101101010001000110101111010011010010111001100011011011001000101211222212112122121222211111122121122121211221122221211112122112111222121111111111111111111111", "positions_angstrom": [[0.275, 5.388, 13.079], [0.661, 9.747, 8.447], [6.392, 0.08, 6.182], [7.056, 6.276, 8.072], [9.318, 0.916, 11.86], [6.677, 4.386, 10.058], [3.548, 4.322, 8.694], [6.135, 1.697, 15.281], [1.014, 5.761, 5.824], [1.524, 9.649, 11.003], [5.562, 9.507, 18.513], [2.032, 4.522, 6.123], [4.462, 6.598, 12.085], [6.664, 9.305, 10.249], [0.21, 8.219, 6.329], [8.939, 2.296, 9.782], [8.786, 9.761, 7.172], [3.788, 5.403, 9.822], [6.623, 9.384, 8.596], [3.448, 2.837, 9.341], [7.683, 5.137, 9.002], [4.974, 8.134, 12.313], [4.848, 4.446, 7.724], [6.923, 8.059, 6.246], [3.56, 4.6, 5.471], [10.252, 6.298, 9.793], [5.359, 4.116, 12.541], [0.083, 6.417, 8.235], [1.505, 10.457, 9.641], [8.781, 2.547, 8.196], [5.204, 8.922, 10.91], [2.526, 4.723, 12.054], [0.038, 10.211, 15.609], [3.909, 8.869, 13.279], [0.452, 0.403, 6.068], [0.255, 3.067, 11.839], [10.4, 6.648, 6.625], [6.131, 1.59, 6.749], [0.661, 5.11, 10.384], [10.4, 7.647, 10.663], [1.228, 3.154, 5.674], [0.907, 4.532, 11.885], [7.602, 1.926, 7.308], [0.953, 1.858, 6.635], [2.364, 7.203, 10.906], [5.069, 4.354, 6.118], [8.731, 5.872, 9.967], [7.637, 8.137, 10.9], [7.157, 0.335, 13.282], [2.431, 1.623, 7.244], [10.278, 2.245, 7.689], [10.101, 1.93, 10.887], [7.687, 1.095, 11.99], [3.51, 1.493, 8.436], [5.62, 2.829, 5.797], [5.017, 1.381, 7.903], [7.688, 7.229, 12.303], [6.748, 4.194, 11.709], [8.871, 6.285, 6.139], [3.272, 5.919, 11.241], [0.84, 1.364, 10.027], [7.275, 6.494, 6.48], [7.488, 5.586, 12.225], [1.205, 8.164, 11.472], [2.263, 4.556, 7.735], [8.531, 4.134, 8.064], [7.041, 0.322, 10.69], [10.399, 9.663, 7.001], [6.222, 5.468, 5.725], [3.064, 0.186, 9.246], [1.16, 8.184, 13.06], [7.186, 9.444, 7.061], [1.894, 7.059, 15.076], [3.957, 10.248, 24.517], [3.981, 6.651, 20.885], [9.143, 8.111, 20.362], [9.193, 2.601, 22.515], [7.453, 7.808, 24.471], [7.459, 10.25, 24.52], [5.704, 3.849, 24.099], [5.729, 2.953, 20.382], [7.456, 1.19, 22.994], [9.388, 4.202, 18.838], [7.444, 1.478, 20.862], [3.954, 2.555, 24.466], [0.466, 0.166, 19.053], [3.959, 6.435, 22.993], [9.206, 0.071, 22.706], [0.435, 9.176, 20.567], [3.953, 4.998, 24.525], [5.615, 4.574, 18.958], [2.199, 2.595, 22.514], [0.459, 4.995, 24.529], [9.201, 7.849, 22.514], [5.708, 0.072, 22.702], [7.507, 3.966, 20.466], [0.435, 6.679, 20.934], [3.774, 8.886, 16.147], [2.194, 2.778, 20.385], [7.343, 6.704, 20.703], [0.498, 3.959, 20.778], [5.708, 9.1, 24.092], [5.702, 2.598, 22.511], [3.787, 5.409, 19.282], [7.454, 5.0, 24.529], [9.239, 2.834, 20.398], [0.385, 0.221, 17.06], [0.449, 2.553, 24.47], [9.203, 3.85, 24.104], [5.692, 8.056, 20.216], [5.708, 5.319, 22.709], [2.168, 4.216, 18.839], [7.456, 6.438, 22.999], [4.674, 7.15, 18.52], [4.048, 9.216, 20.656], [2.21, 9.097, 24.092], [0.46, 6.432, 22.997], [7.485, 0.286, 19.079], [2.079, 6.699, 18.963], [2.215, 7.844, 22.507], [7.448, 2.556, 24.472], [3.963, 7.806, 24.465], [9.207, 5.323, 22.717], [2.196, 8.128, 20.363], [3.956, 1.186, 22.992], [0.488, 5.39, 19.346], [7.641, 0.505, 17.095], [7.326, 9.248, 20.499], [0.516, 1.419, 20.839], [0.464, 7.803, 24.464], [3.925, 1.41, 20.894], [2.208, 5.317, 22.707], [9.207, 9.101, 24.097], [9.829, 5.94, 15.696], [9.383, 6.694, 18.925], [0.457, 10.244, 24.522], [7.654, 5.363, 18.883], [3.942, 0.212, 19.251], [5.656, 1.55, 18.943], [2.204, 0.069, 22.703], [0.455, 1.185, 22.996], [2.205, 3.848, 24.099], [1.494, 10.216, 14.801], [5.709, 7.847, 22.507], [9.23, 1.448, 19.003], [9.253, 0.424, 14.941], [10.191, 8.587, 15.534], [5.147, 6.481, 15.803], [5.391, 7.954, 16.888], [6.516, 9.049, 15.684], [6.37, 7.834, 13.078], [7.441, 2.731, 11.985], [6.84, 3.268, 16.25], [7.022, 7.347, 17.931], [3.908, 3.924, 20.706], [2.62, 8.71, 14.675], [8.752, 7.85, 16.873], [8.957, 7.464, 13.249], [9.174, 9.455, 18.83], [2.283, 9.51, 18.877], [2.291, 1.469, 18.869], [10.475, 6.829, 14.319], [3.382, 2.804, 15.814], [7.474, 4.932, 16.972], [5.239, 5.239, 14.216], [7.325, 0.232, 15.274]]}, "structure_after_r2SCAN": {"cell_angstrom": [10.5, 10.5, 30.0], "elements": "O O O O O O Si O O O O Si O Si O O O O O O Si Si O O O Si O O Si Si O O Si O O O Si Si O O O Si O Si O Si O O O O O Si Si Si O O Si Si O Si O Si O Si O O O Si O O O Si O O O Hf O O O Hf Hf Hf O O O Hf Hf O O O O O O O O O O O Hf O O Hf O Hf O Hf O O Hf Hf O O Hf O O Hf Hf Hf O O O O O Hf Hf Hf O O O O O O Hf O O O Hf Hf O O Hf Hf O O O O O O Ta O O O Hg O O Ta Hg O O O O Ta Hg O Hg Ta", "tags": "1000110101101101010001000110101111010011010010111001100011011011001000101211222212112122121222211111122121122121211221122221211112122112111222121111111111111111111111", "positions_angstrom": [[0.182, 5.332, 13.0], [0.661, 9.747, 8.447], [6.392, 0.08, 6.182], [7.056, 6.276, 8.072], [9.143, 0.892, 11.908], [6.612, 4.406, 9.997], [3.548, 4.322, 8.694], [5.1, 1.345, 15.464], [1.014, 5.761, 5.824], [1.535, 9.578, 10.986], [5.264, 9.327, 18.482], [2.032, 4.522, 6.123], [4.401, 6.555, 12.117], [6.569, 9.296, 10.243], [0.21, 8.219, 6.329], [8.888, 2.23, 9.776], [8.786, 9.761, 7.172], [3.748, 5.408, 9.836], [6.623, 9.384, 8.596], [3.448, 2.837, 9.341], [7.683, 5.137, 9.002], [4.83, 8.127, 12.291], [4.848, 4.446, 7.724], [6.923, 8.059, 6.246], [3.56, 4.6, 5.471], [10.233, 6.246, 9.778], [5.229, 4.028, 12.433], [0.083, 6.417, 8.235], [1.508, 10.43, 9.645], [8.781, 2.547, 8.196], [5.088, 8.869, 10.862], [2.462, 4.64, 12.055], [-0.284, 10.069, 15.536], [3.715, 8.819, 13.265], [0.452, 0.403, 6.068], [0.166, 3.001, 11.851], [10.4, 6.648, 6.625], [6.131, 1.59, 6.749], [0.639, 5.033, 10.334], [10.34, 7.603, 10.64], [1.228, 3.154, 5.674], [0.85, 4.451, 11.836], [7.602, 1.926, 7.308], [0.953, 1.858, 6.635], [2.281, 7.131, 11.019], [5.069, 4.354, 6.118], [8.714, 5.825, 10.01], [7.562, 8.15, 10.902], [6.791, 0.679, 13.386], [2.431, 1.623, 7.244], [10.278, 2.245, 7.689], [10.005, 1.85, 10.914], [7.516, 1.182, 12.01], [3.51, 1.493, 8.436], [5.62, 2.829, 5.797], [5.017, 1.381, 7.903], [7.546, 7.249, 12.3], [6.627, 4.215, 11.63], [8.871, 6.285, 6.139], [3.213, 5.852, 11.268], [0.769, 1.281, 10.104], [7.275, 6.494, 6.48], [7.265, 5.628, 12.209], [1.108, 8.133, 11.474], [2.263, 4.556, 7.735], [8.531, 4.134, 8.064], [6.861, 0.301, 10.795], [10.399, 9.663, 7.001], [6.222, 5.468, 5.725], [3.064, 0.186, 9.246], [0.912, 8.184, 13.061], [7.186, 9.444, 7.061], [1.79, 6.955, 14.952], [3.535, 10.037, 24.378], [3.551, 6.454, 20.748], [8.704, 7.908, 20.234], [8.772, 2.391, 22.376], [7.032, 7.597, 24.332], [7.037, 10.04, 24.38], [5.283, 3.638, 23.96], [5.31, 2.79, 20.269], [7.034, 0.98, 22.855], [8.975, 4.025, 18.646], [6.963, 1.316, 20.694], [3.533, 2.344, 24.327], [-0.075, -0.091, 18.943], [3.538, 6.225, 22.854], [8.785, -0.139, 22.566], [-0.042, 8.952, 20.456], [3.532, 4.788, 24.386], [5.181, 4.34, 18.749], [1.778, 2.384, 22.375], [0.038, 4.784, 24.39], [8.78, 7.638, 22.375], [5.287, -0.138, 22.563], [7.087, 3.809, 20.276], [0.043, 6.461, 20.758], [3.442, 8.889, 16.172], [1.818, 2.618, 20.24], [6.921, 6.501, 20.547], [0.124, 3.796, 20.549], [5.287, 8.89, 23.952], [5.28, 2.388, 22.372], [3.387, 5.253, 19.146], [7.033, 4.789, 24.39], [8.828, 2.73, 20.277], [0.023, 0.149, 16.984], [0.028, 2.342, 24.331], [8.782, 3.639, 23.965], [5.315, 7.831, 20.218], [5.286, 5.109, 22.57], [1.844, 4.019, 18.592], [7.034, 6.228, 22.86], [4.346, 6.981, 18.423], [3.646, 8.977, 20.599], [1.788, 8.886, 23.953], [0.038, 6.222, 22.858], [7.066, 0.111, 19.013], [1.695, 6.562, 18.807], [1.794, 7.634, 22.368], [7.027, 2.346, 24.333], [3.542, 7.595, 24.326], [8.786, 5.112, 22.578], [1.744, 7.929, 20.293], [3.534, 0.976, 22.853], [0.108, 5.245, 19.122], [7.175, 0.694, 17.028], [6.932, 9.06, 20.431], [0.267, 1.215, 20.588], [0.043, 7.593, 24.324], [3.458, 1.214, 20.74], [1.786, 5.106, 22.568], [8.785, 8.891, 23.958], [9.771, 5.734, 15.668], [8.973, 6.509, 18.769], [0.036, 10.033, 24.383], [7.25, 5.162, 18.663], [3.587, -0.108, 19.21], [5.162, 1.412, 18.785], [1.783, -0.142, 22.564], [0.034, 0.974, 22.857], [1.784, 3.638, 23.96], [1.18, 10.202, 14.743], [5.287, 7.637, 22.368], [8.807, 1.294, 18.967], [8.788, 0.095, 14.957], [10.077, 8.418, 15.543], [4.809, 6.442, 15.634], [5.01, 7.826, 16.813], [6.2, 8.997, 15.663], [6.245, 7.923, 13.07], [7.412, 2.817, 11.93], [6.031, 2.98, 16.252], [6.714, 7.109, 17.702], [3.498, 3.776, 20.577], [2.353, 8.684, 14.611], [8.429, 7.657, 16.65], [8.801, 7.381, 13.291], [8.716, 9.32, 18.709], [1.846, 9.426, 18.894], [2.125, 1.394, 18.467], [10.354, 6.692, 14.29], [3.525, 1.655, 16.793], [7.03, 4.575, 16.786], [5.092, 5.118, 14.119], [6.829, 0.192, 15.286]]}, "run_times": ["melt and quench of 2 cells with the learned potential PET-MAD, 64 runs (166 atoms): 2,967 to 5,848 s each on 4 vCPUs (AMD EPYC, Intel Xeon).", "r²SCAN relaxation, 120 runs (166 atoms): 178 to 1,209 s each on 16 vCPUs (AMD EPYC, Intel Xeon).", "HSE06 single point, 3 runs (166 atoms): 631 to 930 s each on 16 vCPUs (AMD EPYC, Intel Xeon)."]}